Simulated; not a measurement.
{"formula": "Sr2GaSbO6", "space_group": "I4/m", "property": "point defect", "of": {"defect": "Sr vacancy"}, "method": {"name": "r²SCAN supercell at one k-point, searched from several starting structures in PBEsol, corrected for its size, and set against HSE06's band edges", "program": "VASP 6.6.1, with our DFT code for the band edges and the permittivity, and pydefect 0.10.1 for the correction", "known_error": "This sort of defect wasn't checked systematically, but donors' levels deeper than 0.1 eV were 0.4 eV from measured ones on average, and anion vacancies' 0.6 eV, and localised holes were up to 0.8 eV too deep; formation energies were 0.5 eV off for Schottky and Frenkel pairs, nearly all in halides, and a like calculation of neutral oxygen vacancies was 0.8 eV off."}, "notes": ["Charges from +2 to −2 were calculated, in a supercell of 60 atoms whose images lie 9.6 Å apart. There, at one mean-value k-point, away from Γ, VASP relaxed 65 defect structures with PBEsol, and then, with r²SCAN, the best at each charge that the defect held. A relaxation stops, often at its first step in the second functional, once it is predicted to gain under 4 meV more in the first or 8 meV in the second, and that gain is counted. One that runs out of steps may have up to 50 meV left. The size correction (after Kumagai and Oba) uses a static permittivity of 17.3 to 17.6 by axis.", "At a charge of 0 or above, the vacancy's holes can bond the anions around it in many ways. So further starting structures brought those anions together, or moved one towards the empty site. The most promising new structures, if any, were also relaxed in r²SCAN, and count where it finds them clearly lower. A still lower one isn't ruled out.", "O₂ is taken as no richer than at 1000 K and 1 bar, and all else is at 0 K.", "The remaining notes are on the crystal's structure and ground state.", "The gap in r²SCAN is typically 20 to 30% too narrow, by our tests."], "caution": "Some of these results are doubtful; see the notes after them.", "structure": {"cell": {"a": 5.535, "c": 7.961}, "sites": [["Sr", "4d", 0, 0.5, 0.25], ["Ga", "2a", 0, 0, 0], ["Sb", "2b", 0, 0, 0.5], ["O", "4e", 0, 0, 0.2513], ["O", "8h", 0.2151, 0.2847, 0]], "relaxed_in": "r²SCAN", "starting_structure": "a calculated one from the Materials Project"}, "values": {"host_band_gap_eV": 3.23, "stable_charges": null, "transition_levels": [{"charges": "0/-1", "above_valence_band_eV": null, "below_conduction_band_eV": null}, {"charges": "-1/-2", "above_valence_band_eV": 1.03, "below_conduction_band_eV": 2.2, "kind": "hole localised at the defect"}], "formation_energy_with_fermi_level_at_valence_band_top_eV": {"+2": 4.46, "0": null, "-1": 5.49, "-2": 6.52}, "formation_energy_with_fermi_level_in_mid_gap_eV": 3.29, "growth_for_these_energies": {"favours_the_defect": "most", "chemical_potentials_from_elements_at_0_K_eV": {"Sr": -5.41}, "in_equilibrium_with": ["O₂ gas at 1000 K and 1 bar", "solid Sr₂Sb₂O₇ from the Materials Project", "solid SrGa₂O₄ from the Materials Project"]}, "opposite_growth": {"chemical_potentials_from_elements_at_0_K_eV": {"Sr": -3.53}, "in_equilibrium_with": ["solid Sr₃Ga₄O₉ from the Materials Project", "solid Sr₆Sb₂O₁₁ (structure by analogy)", "solid Sr₂Sb₂O₅ (structure by analogy)"], "adds_to_formation_energy_eV": 1.88}, "unpaired_electrons": {"-1": 1, "-2": 0}, "capture_of_a_carrier": {"charge_before": -1, "captures": "electron", "zero_phonon_line_eV": 2.2, "relaxation_energy_eV": 1.04, "mean_phonon_energy_meV": 54, "huang_rhys_factor": 19.2, "classical_barrier_to_nonradiative_capture_eV": 0.32, "emission_peak_if_radiative_eV": 1.16, "emission_width_at_300_K_eV": 0.63}}, "ground_state": {"method": "r²SCAN", "program": "our DFT code", "energy_above_hull_meV_per_atom": 0, "magnetic_order": "none"}, "notes_on_the_results": {"notes": ["Aligned by the mean electrostatic potential, HSE06's valence-band top lies 0.84 eV below r²SCAN's, and its conduction-band bottom 0.22 eV above r²SCAN's, whose gap is 2.18 eV with the supercell's settings. These values leave out spin–orbit coupling, which hardly changes the ground state's gap. Unless it is said below, a deep level stays put while those edges move, so its depth changes by that edge's shift.", "The level (0/−1) isn't given: a further hole may well be held like the one before it, but this method can't show how deeply. At the level (−1/−2) the hole is localised on a single O (one with 1 Ga, 1 Sb and 3 Sr neighbours). Its energy is taken from the orbital that it empties, in the distorted cell with that orbital filled, since r²SCAN would spread it out, and moves with the valence-band top from r²SCAN to HSE06.", "At a charge of −2, its 12 nearest O (at first 2.61 to 2.99 Å away) move about 0.1 Å outwards. At a charge of +2, one O atom nearby moves 2.3 Å towards the site, and then has 2 O at 1.43 to 1.47 Å. At a charge of −1 the defect has the localised hole. 72% of its orbital is on one O. The O's bond to Ga, of 1.94 Å, lengthens by 0.09 Å, its bond to Sb, of 1.95 Å, lengthens by 0.10 Å, and its 3 bonds to Sr, of 2.56 to 2.96 Å, change by between −0.05 and +0.17 Å.", "At a charge of 0 it or the atoms near it can rearrange, but the best such structure that was found misses being stable by 0.41 eV where it comes nearest: one O atom nearby moves 1.5 Å, and then has 1 O at 1.55 Å.", "At a charge of −1 the defect can capture an electron from the conduction-band bottom, which frees 2.20 eV. The atoms then move, by 2.8 amu^½ Å in mass-weighted distance, and give 1.04 eV to phonons, so the emission peaks at 1.16 eV. Of that relaxation, 0.44 eV is the correction for the cell's size, mostly for the ions' polarisation beyond it. The motion and its forces are only those within the cell. By the forces that set off that motion, the phonons' mean energy is 54 meV, and so the Huang–Rhys factor is 19. That makes the band 0.56 eV wide at half its height in the cold, and 0.63 eV at 300 K. The two states' parabolas cross 0.32 eV up, which is the classical barrier to capture without light. Any error in HSE06's gap passes into these energies. Stiff modes rule the phonons' mean energy, so the Huang–Rhys factor is a lower bound. In our tests in GaN, this method's emission peaks were 0.15 to 0.9 eV too low.", "These further numbers aren't settled. By r²SCAN's own states, at +2, +1, 0 and −2, without the trapped one, (+2/−2) lies 0.51 eV above the valence-band top.", "By this method a hole also traps itself in the perfect crystal, by 0.35 eV, so no more than the rest of its depth binds it to the defect. Whether a charge more positive than 0 is stable isn't known, since that turns on an energy that this method can't give.", "These numbers aren't settled, and are only for information. The charges that came out stable are +2, −1 and −2. With the Fermi level at the valence-band top, the formation energy came out at 6.54 eV at a charge of +1 and 5.41 eV or less at 0. A bound isn't a run's energy, but that of the next charge with a weakly bound carrier added. Counted from the valence-band top, the runs put the level (+2/−1) at 0.34 eV.", "Only the nearest neighbours are listed, so longer bonds may be left out. HSE06 often makes so wide a gap too narrow, by a few tenths of an eV or, in the widest, by over 2 eV, so levels may lie further from one edge or both than is given, and one just inside the true gap may be missed. The edges' error also passes into the formation energies of charged states, and of those with a shallow or localised carrier."]}, "run_times": {"this_property": ["Our DFT code, HSE06 single point with band energies (10 atoms, 4×4×4 k-mesh, bands at 2 k-points): 12 s on 16 vCPUs (AMD EPYC).", "Our DFT code, r²SCAN single point with band energies (10 atoms, 6×6×6 k-mesh, bands at 4 k-points): 12 s on 4 vCPUs (Intel Xeon Platinum 8259CL).", "Our DFT code, r²SCAN DFPT Γ-point phonons, permittivity and Born charges with their ground state (10 atoms, 5×5×5 k-mesh, further k-points of its own for the field's response): 45 s on 4 vCPUs (AMD EPYC 9R45).", "pydefect, finite-size charge corrections, 40 runs: 2 to 5 s each on 4 vCPUs (AMD EPYC), summing to 1.8 min.", "Its runs, timed or not, include those on the perfect crystal, and any on an element, but not those behind its hull of competing phases."]}}